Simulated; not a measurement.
{"formula": "LaScO3", "space_group": "R-3c", "property": "spin–orbit splittings at the band edges", "method": {"name": "r²SCAN with spin–orbit coupling", "program": "dft", "known_error": "In our tests on 11 semiconductors with no atom heavier than tellurium, r²SCAN's split-off energies were typically 5% under the measured ones (in Carrier and Wei, arXiv:cond-mat/0403409), while its gaps are usually too narrow, and its spin splittings have had only one test against measurement (Sakano et al., arXiv:1205.3005)."}, "notes": ["The bands, and so the gap, were made self-consistent with spin–orbit coupling, with no atom moved.", "The crystal has an inversion, which with time reversal keeps every level twofold, so no band's spins are split.", "The remaining notes are on the crystal's structure and ground state.", "The gap in r²SCAN is typically 20 to 30% too narrow, by our tests."], "structure": {"cell": {"a": 5.765, "c": 13.853}, "sites": [["La", "6a", 0, 0, 0.25], ["Sc", "6b", 0, 0, 0], ["O", "18e", 0.41, 0, 0.25]], "relaxed_in": "r²SCAN", "starting_structure": "a calculated one from the Open Quantum Materials Database"}, "values": {"r²SCAN_gap_without_the_coupling_eV": 4.62, "r²SCAN_gap_with_the_coupling_eV": 4.62, "valence_top_at": "Γ", "conduction_bottom_at": "Γ", "valence_spin_splitting_meV": 0, "valence_spin_splitting_coefficient_α_eV_Å": 0, "conduction_spin_splitting_meV": 0, "conduction_spin_splitting_coefficient_α_eV_Å": 0}, "measured": ["Measured on LaScO3 (Pnma): band gap 6.0 eV (onset of optical conductivity)."], "ground_state": {"method": "r²SCAN", "program": "dft", "energy_above_hull_meV_per_atom": 22, "magnetic_order": "none"}, "notes_on_the_results": {"notes": ["Without the coupling, neither edge is a threefold level that lies clear of the other bands, so no split-off energy is given.", "The remaining notes are on the crystal's structure and ground state.", "The crystal lies 22 meV per atom above another structure of this formula, a measured one (COD 1532823) in space group Pnma."]}, "run_times": {"this_property": ["r²SCAN+SOC single point with band energies (10 atoms, 4×4×4 k-mesh, with a search for the band edges over many further k-points): 5 s on 16 vCPUs (AMD EPYC)."]}}